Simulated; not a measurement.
{"formula": "MoS2", "space_group": "R3m", "property": "a dopant's or impurity's charge states, levels and formation energy", "of": {"defect": "As on Mo's site"}, "series": ["Guests on Mo's site in MoS2 (R3m)", "As on Mo's site in different crystals"], "results": {"r²SCAN+rVV10": {"method": {"name": "r²SCAN+rVV10 supercell at one k-point, searched from several starting structures in PBEsol, corrected for its size, and set against HSE06's band edges, with the energies of the states that are stable or nearly so from a larger supercell of 96 atoms at four k-points", "program": "VASP 6.6.1 for the supercells and the alignment of the band edges, and our DFT code for the host's permittivities, gap in HSE06 and competing phases, with our own scripts for the search, the relaxations and the size correction", "known_error": "As it's run here, 16 levels of single donors were 0.12 eV from measured ones on average, or 39% of their mean depth. It gave no value for 4 more, which may be the harder ones. The tests of the method as it's run here weren't blind: the calculation, and our rules for which values count, were refined after results on those cases had been seen, though nothing was fitted to them. With earlier builds and no larger supercell, a blind test missed our pass mark on 20 donors, whose depths were 0.15 eV from measured ones on average (75% of the mean depth). Formation energies were checked only for 8 interstitial 3d metals in Si, and were 0.43 eV (16%) from measured ones on average, and mostly too low.", "formation_energies": "They are VASP's, all lowered by 0.03 eV, which is our DFT code's difference from it on single points at a charge of −1, each with its own elements. That is because VASP's PAW files here are lighter."}, "values": {"host_band_gap_in_HSE06_eV": 1.43, "stable_charges": [0, -1, -2], "transition_levels": [{"charges": "0/-1", "above_valence_band_eV": 0.24, "below_conduction_band_eV": 1.19}, {"charges": "-1/-2", "above_valence_band_eV": 1.24, "below_conduction_band_eV": 0.19}], "formation_energy_with_fermi_level_at_valence_band_top_eV": {"+1": 3.36, "0": 3.2, "-1": 3.44, "-2": 4.67, "-3": 6.3}, "formation_energy_with_fermi_level_in_mid_gap_eV": 2.73, "growth_for_these_energies": {"favours_the_defect": "most", "chemical_potentials_from_elements_at_0_K_eV": {"As": -0.43, "Mo": -2.97}, "in_equilibrium_with": ["elemental S", "solid As₂S₃ from the Materials Project"]}, "unpaired_electrons": {"0": 1, "-1": 0, "-2": 1}, "capture_of_a_carrier": {"check_of_the_relaxation_energy": {"method": "r²SCAN+rVV10 in VASP, on its own structures, corrected for each cell's size", "in_the_first_supercell_at_one_k_point_eV": 0.05, "in_96_atoms_with_four_k_points_eV": 0.03}, "charge_before": 0, "captures": "electron", "zero_phonon_line_eV": 1.19, "relaxation_energy_eV": 0.05, "mean_phonon_energy_meV": null, "huang_rhys_factor": null, "classical_barrier_to_nonradiative_capture_eV": null, "emission_peak_if_radiative_eV": 1.14, "emission_width_at_300_K_eV": 0.12}}, "bader_charges": {"method": "Bader's partition of r²SCAN+rVV10's density in our DFT code, on VASP's structures and spins, in units of e. They are usually much smaller than formal charges.", "by_the_cell's_charge": {"0": {"guest": 0.95, "atom_that_it_replaces": 1.33, "nearest_neighbours": [{"element": "S", "count": 6, "mean_charge": -0.61, "in_the_perfect_crystal": -0.66}]}, "−1": {"guest": 0.96, "atom_that_it_replaces": 1.33, "nearest_neighbours": [{"element": "S", "count": 6, "mean_charge": -0.64, "in_the_perfect_crystal": -0.66}]}, "−2": {"guest": 0.91, "atom_that_it_replaces": 1.33, "nearest_neighbours": [{"element": "S", "count": 6, "mean_charge": -0.68, "in_the_perfect_crystal": -0.66}]}}}, "second_code": {"method": "Our DFT code repeated the stable states in r²SCAN+rVV10 as single points on VASP's structures and spins, with its own PAW files and its own energies of the elements. It then searched each for a lower electronic state, with the spin free and the atoms held. The structures, the band edges, any change in a larger supercell and any hydrogen-like estimate are taken from the first calculation, so those aren't checked.", "levels_above_valence_band": {"(0/−1)": {"VASP_eV": 0.24, "dft_eV": 0.22, "difference_as_percent_of_the_gap": -1.0}, "(−1/−2)": {"VASP_eV": 1.24, "dft_eV": 1.22, "difference_as_percent_of_the_gap": -1.0}}, "formation_energy_from_the_elements_in_mid_gap": {"VASP_eV": 5.3, "dft_eV": 5.27, "difference_as_percent": -0.6}, "search_by_charge": {"0": "It found no state more than 0.05 eV lower.", "−1": "It found no state more than 0.05 eV lower.", "−2": "It found no state more than 0.05 eV lower."}}, "g0w0": {"method": "Our DFT code ran G₀W₀ from r²SCAN, without spin–orbit coupling, on the host's own cell, with a k-mesh of 9×9×4, and on the defect's closed shells, with the supercell's 48 sites and one k-point. A closed shell's quasiparticle gives the level with the atoms held, and our own code corrects that for the cell's size, taking its charge as a point. It also adds the change that treating the layers as dielectric slabs makes to r²SCAN+rVV10's level in that cell. VASP's energy of the relaxation that follows is added where an electron leaves, and subtracted where one arrives. A level that takes several electrons at once is the mean of its steps. These levels weren't converged in the cell's size or checked against measurements, and a d or f level can depend strongly on the functional from which G₀W₀ starts.", "host's_gap_eV": 1.37, "levels": {"(−1/−2)": {"r²SCAN+rVV10's_level_as_percent_of_HSE06's_gap": 87, "G₀W₀'s_level_above_its_valence_band_eV": 1.2, "as_percent_of_its_gap": 87, "steps": [{"from_charge": -1, "to_charge": -2, "G₀W₀'s_level_with_the_atoms_held_eV": 1.21, "r²SCAN+rVV10's_relaxation_energy_eV": 0.05, "change_in_a_larger_supercell_eV": 0.04}]}}}}, "HSE06": {"method": {"name": "HSE06 supercell at one k-point, with the atoms relaxed from where r²SCAN+rVV10 left them after a search in PBEsol, and corrected for its size, with r²SCAN+rVV10's changes of energy in a larger supercell of 96 atoms at four k-points", "program": "Our DFT code, after the semilocal runs in VASP 6.6.1, with our own scripts for the search, the relaxations and the size correction", "known_error": "As it's run here, 19 levels of single donors were 0.10 eV from measured ones on average, or 32% of their mean depth. It gave no value for 1 more, which may be the harder ones. The tests of the method as it's run here weren't blind: the calculation, and our rules for which values count, were refined after results on those cases had been seen, though nothing was fitted to them. With an earlier build of VASP, no larger supercell and the atoms held, a blind test missed our pass mark on 20 donors, whose depths were 0.13 eV from measured ones on average (59% of the mean depth)."}, "values": {"host_band_gap_eV": 1.3, "stable_charges": [0, -1, -2], "transition_levels": [{"charges": "0/-1", "rests_on": "a hydrogen-like model with r²SCAN's band mass", "above_valence_band_eV": 0.08, "below_conduction_band_eV": 1.21, "kind": "shallow acceptor"}, {"charges": "-1/-2", "above_valence_band_eV": 1.16, "below_conduction_band_eV": 0.13}]}}, "DD-RSH-CAM": {"method": {"name": "DD-RSH-CAM supercell at one k-point, with the atoms relaxed from where r²SCAN+rVV10 left them after a search in PBEsol, and corrected for its size, with r²SCAN+rVV10's changes of energy in a larger supercell of 96 atoms at four k-points", "program": "Our DFT code, after the semilocal runs in VASP 6.6.1, with our own scripts for the search, the relaxations and the size correction", "known_error": "As it's run here, 20 levels of single donors were 0.15 eV from measured ones on average, or 50% of their mean depth, and mostly too deep. The tests of the method as it's run here weren't blind: the calculation, and our rules for which values count, were refined after results on those cases had been seen, though nothing was fitted to them. With an earlier build of VASP, no larger supercell and the atoms held, a blind test missed our pass mark on 17 donors, whose depths were 0.19 eV from measured ones on average (79% of the mean depth)."}, "values": {"host_band_gap_eV": 1.32, "stable_charges": [0, -1, -2], "transition_levels": [{"charges": "0/-1", "above_valence_band_eV": 0.09, "below_conduction_band_eV": 1.23}, {"charges": "-1/-2", "above_valence_band_eV": 1.18, "below_conduction_band_eV": 0.14}]}}}, "agreement": "The functionals r²SCAN+rVV10, HSE06 and DD-RSH-CAM agree that this defect can turn negative (an acceptor level), and that it is stable at a charge of 0, −1 and −2. A level counts here however deep it is, and needn't dope the crystal. Of the levels that can be compared, (0/−1) differs most: r²SCAN+rVV10, HSE06 and DD-RSH-CAM put it 17%, 6% and 7% of the way up their gaps, and differ by 11% of the gap. In HSE06 it is taken as shallow, with a hydrogen-like model's depth. These results aren't independent: the hybrids start from r²SCAN+rVV10's structures and spins, or from each other's, and try no other charge, and r²SCAN+rVV10 takes HSE06's band edges.", "formation_energy_from_the_elements_in_mid_gap": {"about": "The guest comes from its element at 0 K, and any atom that it replaces returns to its own, so no compound limits their chemical potentials. The Fermi level is in the middle of HSE06's gap, and each method has its own lowest charge there. The elements have r²SCAN's structures and magnetic orders in each method, but for weak moments and moves worth under 0.05 eV, and any change that r²SCAN found in a larger supercell is added in each. Unless it's noted otherwise, the r²SCAN and rev-vdW-DF2 values are VASP's, shifted by our DFT code's difference from it on single points in r²SCAN. The HSE06 value comes from the same code and supercells as its levels, with no dispersion forces. The rev-vdW-DF2 value comes from single points in VASP on r²SCAN's structures and spins, at each charge within 0.5 eV of the lowest in r²SCAN. HSE06's and rev-vdW-DF2's formation energies haven't been checked against measurements. HSE06's value rests on elemental Mo, and a hybrid is poorly suited to a metal with partly filled d bands.", "r²SCAN+rVV10": {"program": "VASP, shifted towards our DFT code", "charge": -1, "energy_eV": 5.27}, "HSE06": {"program": "our DFT code", "charge": -1, "energy_eV": 5.3, "by_charge_with_fermi_level_at_valence_band_top_eV": {"−1": 5.95, "−2": 7.11}}, "rev-vdW-DF2": {"program": "VASP, shifted towards our DFT code", "charge": -1, "energy_eV": 4.82}, "agreement": {"on_the_sign": "they agree", "spread_eV": 0.48, "spread_as_percent_of_the_mean_size": 9}}, "explaining_quantities": {"about": "These are for the first supercell, and the charges that came out stable, except those whose energy is only an estimate. Each functional relaxes from the last one's structure, and stops once it's predicted to gain under 8 meV more (16 in r²SCAN, after its first step), so distances may be a few hundredths of an Å off its own minimum, or still the last one's. One k-point can split bonds that should be equal, by as much as 6% for a soft centre in a narrow gap, and so a splitting of that size doesn't show a real distortion. A guest's move off its site may be false too. Orbitals are Kohn–Sham ones at the supercell's one k-point, which misses the band edges, and count from that functional's own valence-band top with no correction for the cell's charge, so they aren't transition levels. The nearest atoms needn't all be bonded.", "host_band_edges_on_r²SCAN+rVV10's_structure_with_the_mean_potentials_aligned": {"r²SCAN+rVV10": {"valence_band_top_eV": 0.0, "conduction_band_bottom_eV": 1.03}, "HSE06": {"valence_band_top_eV": -0.29, "conduction_band_bottom_eV": 1.14}}, "host_static_permittivity_in_r²SCAN_principal_values": [5.9, 14.9, 14.9], "r²SCAN+rVV10": {"moments_and_shares": "within VASP's atomic spheres", "nearest_atoms_of_the_replaced_atom_Å": {"S": [2.4, 2.4, 2.4, 2.4, 2.4, 2.4]}, "by_charge": {"0": {"no_atom_moved_in_this_functional": true, "nearest_atoms_Å": {"S": [2.43, 2.44, 2.45, 2.46, 2.48, 2.5]}, "guest_off_its_site_Å": 0.04, "largest_move_of_a_host_atom_Å": 0.11, "the_cell's_moment_μB": 1, "moment_on_the_guest_μB": -0.01, "highest_filled_orbital": {"eV": -0.39, "percent_on_the_guest": 1}, "lowest_empty_orbital": {"eV": -0.1, "percent_on_the_guest": 1}}, "-1": {"no_atom_moved_in_this_functional": true, "nearest_atoms_Å": {"S": [2.43, 2.44, 2.45, 2.45, 2.48, 2.49]}, "guest_off_its_site_Å": 0.04, "largest_move_of_a_host_atom_Å": 0.11, "the_cell's_moment_μB": 0, "highest_filled_orbital": {"eV": -0.3, "percent_on_the_guest": 1}, "lowest_empty_orbital": {"eV": 0.48, "percent_on_the_guest": 6}}, "-2": {"no_atom_moved_in_this_functional": true, "nearest_atoms_Å": {"S": [2.47, 2.47, 2.47, 2.47, 2.52, 2.52]}, "guest_off_its_site_Å": 0.05, "largest_move_of_a_host_atom_Å": 0.1, "the_cell's_moment_μB": 1, "moment_on_the_guest_μB": 0.03, "highest_filled_orbital": {"eV": 0.37, "percent_on_the_guest": 5}, "lowest_empty_orbital": {"eV": 0.6, "percent_on_the_guest": 6}}}}, "HSE06": {"moments_and_shares": "Hirshfeld's and Voronoi's, in our DFT code", "nearest_atoms_of_the_replaced_atom_Å": {"S": [2.39, 2.39, 2.39, 2.39, 2.39, 2.39]}, "by_charge": {"-1": {"nearest_atoms_Å": {"S": [2.41, 2.41, 2.42, 2.42, 2.46, 2.47]}, "guest_off_its_site_Å": 0.04, "largest_move_of_a_host_atom_Å": 0.1, "the_cell's_moment_μB": 0, "highest_filled_orbital": {"eV": -0.37, "percent_on_the_guest": 3}, "lowest_empty_orbital": {"eV": 0.89, "percent_on_the_guest": 7}}, "-2": {"nearest_atoms_Å": {"S": [2.44, 2.44, 2.44, 2.45, 2.5, 2.5]}, "guest_off_its_site_Å": 0.05, "largest_move_of_a_host_atom_Å": 0.1, "the_cell's_moment_μB": 1, "moment_on_the_guest_μB": 0.06, "highest_filled_orbital": {"eV": 0.4, "percent_on_the_guest": 7}, "lowest_empty_orbital": {"eV": 1.0, "percent_on_the_guest": 7}}}}, "DD-RSH-CAM": {"moments_and_shares": "Hirshfeld's and Voronoi's, in our DFT code", "nearest_atoms_of_the_replaced_atom_Å": {"S": [2.39, 2.39, 2.39, 2.39, 2.39, 2.39]}, "by_charge": {"0": {"nearest_atoms_Å": {"S": [2.41, 2.42, 2.43, 2.44, 2.46, 2.48]}, "guest_off_its_site_Å": 0.04, "largest_move_of_a_host_atom_Å": 0.12, "the_cell's_moment_μB": 1, "moment_on_the_guest_μB": 0.01, "highest_filled_orbital": {"eV": -0.44, "percent_on_the_guest": 3}, "lowest_empty_orbital": {"eV": 0.27, "percent_on_the_guest": 3}}, "-1": {"nearest_atoms_Å": {"S": [2.41, 2.41, 2.42, 2.42, 2.46, 2.47]}, "guest_off_its_site_Å": 0.04, "largest_move_of_a_host_atom_Å": 0.1, "the_cell's_moment_μB": 0, "highest_filled_orbital": {"eV": -0.36, "percent_on_the_guest": 3}, "lowest_empty_orbital": {"eV": 0.92, "percent_on_the_guest": 7}}, "-2": {"no_atom_moved_in_this_functional": true, "nearest_atoms_Å": {"S": [2.45, 2.45, 2.45, 2.46, 2.5, 2.51]}, "guest_off_its_site_Å": 0.05, "largest_move_of_a_host_atom_Å": 0.1, "the_cell's_moment_μB": 1, "moment_on_the_guest_μB": 0.06, "highest_filled_orbital": {"eV": 0.4, "percent_on_the_guest": 6}, "lowest_empty_orbital": {"eV": 1.01, "percent_on_the_guest": 6}}}}}, "structure": {"host": {"relaxed_in": "r²SCAN+rVV10", "relaxed_by": "our DFT code", "cell": {"a": 3.175, "c": 18.585}, "sites": [["Mo", "3a", 0, 0, 0], ["S", "3a", 0, 0, 0.2497], ["S", "3a", 0, 0, 0.417]], "starting_structure": "a measured one from the Crystallography Open Database"}, "defect_in_r²SCAN+rVV10": {"supercell_vectors_Å": [[6.351, -3.667, -6.195], [0.0, 7.333, -6.195], [6.351, 3.667, 6.195]], "the_16_nearest_atoms_from_the_guest_by_charge_Å": {"0": [["S", 1.62, -1.01, -1.51], ["S", -0.04, 1.92, -1.51], ["S", 1.62, -1.0, 1.54], ["S", -0.04, 1.91, 1.54], ["S", -1.7, -1.01, -1.51], ["S", -1.69, -1.0, 1.54], ["Mo", 1.59, 2.79, 0.02], ["Mo", 3.22, -0.02, 0.02], ["Mo", -1.64, 2.81, 0.02], ["Mo", 1.64, -2.84, 0.02], ["Mo", -3.3, -0.04, 0.02], ["Mo", -1.71, -2.84, 0.02], ["S", 3.15, 1.81, -1.53], ["S", 3.15, 1.81, 1.58], ["S", -0.04, -3.68, -1.51], ["S", -3.21, 1.8, -1.52]], "-1": [["S", 1.67, -0.92, 1.52], ["S", -1.67, -0.93, 1.51], ["S", 1.66, -0.93, -1.53], ["S", -1.67, -0.93, -1.53], ["S", 0.0, 1.97, 1.51], ["S", 0.0, 1.97, -1.53], ["Mo", 1.64, -2.78, -0.01], ["Mo", -1.64, -2.78, -0.01], ["Mo", 3.25, 0.02, -0.01], ["Mo", -3.26, 0.02, -0.01], ["Mo", 1.61, 2.87, -0.01], ["Mo", -1.61, 2.87, -0.01], ["S", 0.0, -3.63, 1.53], ["S", 0.0, -3.63, -1.55], ["S", 3.17, 1.87, 1.53], ["S", -3.17, 1.87, 1.53]], "-2": [["S", 1.68, -0.92, 1.56], ["S", 1.68, -0.92, -1.56], ["S", -1.68, -0.92, -1.56], ["S", -1.68, -0.92, 1.56], ["S", 0.0, 1.98, 1.55], ["S", 0.0, 1.98, -1.55], ["Mo", 1.63, -2.76, 0.0], ["Mo", -1.63, -2.76, 0.0], ["Mo", 3.25, 0.03, 0.0], ["Mo", -3.25, 0.03, 0.0], ["Mo", 1.61, 2.87, 0.0], ["Mo", -1.61, 2.87, 0.0], ["S", 0.0, -3.61, 1.54], ["S", 0.0, -3.62, -1.55], ["S", 3.17, 1.88, 1.54], ["S", 3.17, 1.88, -1.54]]}}}, "notes": {"on all the methods": ["Charges from +1 to −3 were calculated, in a supercell of 48 atoms whose images lie 9.6 Å apart. There, at one mean-value k-point, away from Γ, VASP relaxed 52 defect structures with PBEsol, and then, with r²SCAN+rVV10, the best at each charge that the defect held. A relaxation stops, often at its first step in the second functional, once it is predicted to gain under 4 meV more in the first or 8 meV in the second (16 after its first step), and that gain is counted. One that runs out of steps may have up to 50 meV left. The size correction (after Kumagai and Oba) uses a static permittivity of 5.9 to 14.9 by axis. That correction takes the crystal as uniform, and served for the search's comparisons of sites, structures and spins in PBEsol and r²SCAN+rVV10, and for relaxation energies. For the formation energies and levels it was then replaced, in each functional and supercell, by a like correction for a Gaussian charge in a stack of dielectric slabs, one for each layer, with 0.7 Å of vacuum between them and the same overall permittivities. That includes a dipole across the nearest gap between layers, whose size was matched to the far atoms' potentials. None of the tests against measurements used the slabs. Of the structures in PBEsol, 28 began from random distortions, at charges of +1, 0, −1, −2 and −3. Where PBEsol left other forms near the best there, the lowest few were relaxed in r²SCAN+rVV10 too. That stage found no clearly lower state that is counted.", "Each layer's mean position in its plane was held, since in a supercell one defect can make whole layers slide, as it couldn't in a large crystal. That near the conduction-band bottom, and at so high a charge, (−1/−2) may not lie in the gap at all, given the error of the correction for the cell's size.", "Only the nearest neighbours are listed, so longer bonds may be left out.", "Every value leaves out spin–orbit coupling, which in r²SCAN+rVV10 narrows the host's gap by 0.03 eV (3%).", "The host was relaxed with its symmetry kept. On a coarser k-mesh that both codes took, VASP's gap with the supercell's PAW files differs from our DFT code's in HSE06 by +0.014 eV (+1.0%), and in DD-RSH-CAM by +0.005 eV (+0.4%).", "DD-RSH-CAM's share of exact exchange comes from the electronic permittivity in r²SCAN, and wasn't made self-consistent. Fitted to the screening in the random-phase approximation on r²SCAN's bands, its inverse range is 1.39 Å⁻¹.", "The search can still miss a lower structure. In 91 settled defects of a random sample, twelve further random starting structures at each charge that they held lowered the least energy at some Fermi level by over 0.1 eV in 11, in r²SCAN's first supercell. The median of those falls was 0.4 eV (17% of the gap), and the largest 1.9 eV. Counting unstable charges too, 27 of 424 states fell by over 0.1 eV. This record's values include no such further random structures.", "To scale any error here, 0.1 eV is 7% of this crystal's gap in HSE06. The tests and other runs of ours that the methods' notes cite mostly used earlier builds of the programs."], "on r²SCAN+rVV10": ["Aligned by the mean electrostatic potential, HSE06's valence-band top lies 0.29 eV below r²SCAN+rVV10's, and its conduction-band bottom 0.11 eV above r²SCAN+rVV10's, whose gap is 1.03 eV with the supercell's settings. Unless it is said below, a deep level stays put while those edges move, so its depth changes by that edge's shift.", "With r²SCAN+rVV10, VASP also relaxed the states that are stable or nearly so in a larger supercell, of 96 atoms whose images lie 12.7 Å apart, and corrected them likewise. That changed their energies by +0.15 eV at +1, +0.12 eV at 0, +0.10 eV at −1, +0.14 eV at −2 and +0.16 eV at −3. In that cell they and the perfect crystal were last relaxed with four k-points in place of one, which by itself changed their energies by up to 0.18 eV. But at +1 the run with four can't be used, as it didn't finish, moved the far atoms too or brought one of the defect's levels into a band. So the energy there is less sure, and takes that change from the nearest charge that has its own. The results include those changes, while the structures and the relaxation that follows a capture are the first cell's. Any other charge takes the change of the nearest one that was repeated. Counting from the valence-band top, the first cell alone gave (0/−1) at 0.25 eV; (−1/−2) at 1.19 eV.", "No positive state was found to be stable in the gap (though the crossing (+1/0) lies only 0.16 eV inside the valence band).", "At a charge of 0, with one unpaired electron and 61% of the atoms' spin on three Mo, it has 6 S at 2.43 to 2.50 Å, where Mo had 6 S at 2.40 Å. At a charge of −1, it has 6 S at 2.43 to 2.49 Å, where Mo had 6 S at 2.40 Å. At a charge of −2, with one unpaired electron, it has 6 S at 2.47 to 2.52 Å, where Mo had 6 S at 2.40 Å.", "At a charge of 0 the defect can capture an electron from the conduction-band bottom, which frees 1.19 eV. The atoms then move, by 1.0 amu^½ Å in mass-weighted distance, and give 0.05 eV to phonons, so the emission peaks at 1.14 eV. They relax too little within the cell for the phonons' energy to be told from noise, but by a classical estimate the band is 0.12 eV wide at half its height at 300 K. As it came, that energy is 30 meV, for a Huang–Rhys factor of 1.6, which is only for information. The two states' parabolas cross 6.7 eV up, which is the classical barrier to capture without light. Any error in HSE06's gap passes into these energies. With so little relaxation the barrier can't be told from noise either. In our tests of an earlier version of this method in GaN, emission peaks were 0.15 to 0.9 eV too low, or 4 to 26% of its gap.", "The size correction reaches 1.6 eV in the first supercell, so the energy at a charge of −3 is less sure.", "The chemical potentials rest on energies at 0 K in r²SCAN+rVV10, by our DFT code, of the elements, the host and any competing phases, each relaxed within its symmetry and searched for lower magnetic states in small cells. Those phases were picked from lists of known and predicted crystals by earlier calculations and learned potentials' estimates, so one may have been missed. Unmeasured cells that seem to be only the host with a little of the guest weren't counted."], "on HSE06": ["Our DFT code then relaxed the perfect cell and five of the defect's structures in HSE06, on the same lattice but without dispersion forces. The perfect cell's atoms moved by up to 0.02 Å, which gained 0.12 eV, and the defect's structures were given the same moves beforehand. The valence-band top and the gap of 1.30 eV are HSE06's by our DFT code for the crystal's own cell, whose atoms were relaxed likewise, but on a k-mesh and with its symmetry kept. That narrowed the gap by 0.13 eV.", "At each structure's end our DFT code searched for a lower electronic state, with the net spin free. The atoms were held in that search, so it can miss a state that is lower only once they have moved. For the states that count it found none more than 0.03 eV lower.", "With r²SCAN+rVV10, VASP also relaxed the states that are stable or nearly so in a larger supercell, of 96 atoms whose images lie 12.7 Å apart, and corrected them likewise. That changed their energies by +0.15 eV at +1, +0.12 eV at 0, +0.10 eV at −1, +0.14 eV at −2 and +0.16 eV at −3. In that cell they and the perfect crystal were last relaxed with four k-points in place of one, which by itself changed their energies by up to 0.18 eV. But at +1 the run with four can't be used, as it didn't finish, moved the far atoms too or brought one of the defect's levels into a band. So the energy there is less sure, and takes that change from the nearest charge that has its own. HSE06 wasn't run in that cell, and its energies at those charges are given the same changes. Any other charge takes the change of the nearest one that was repeated.", "As the Fermi level rises through the gap, the defect's charge goes from 0 to −1, then −2. (0/−1) is shallow: no deeper state of its hole was found, and a hydrogen-like model with a calculated band mass of 0.74 free-electron masses binds it by roughly 0.083 eV. (−1/−2) lies 1.16 eV above the valence-band top and 0.13 eV below the conduction-band bottom. No positive state was found to be stable in the gap (though the crossing (+1/−1) lies only 0.13 eV inside the valence band).", "Counting from the valence-band top, the study from r²SCAN+rVV10's energies, in HSE06's gap of 1.43 eV on r²SCAN's structure, has (0/−1) at 0.24 eV; (−1/−2) at 1.24 eV.", "At a charge of −1, it has 6 S at 2.41 to 2.47 Å, where Mo had 6 S at 2.39 Å. At a charge of −2, with one unpaired electron, it has 6 S at 2.44 to 2.50 Å, where Mo had 6 S at 2.39 Å.", "The defect's own relaxation in HSE06 gained 0.01 eV at +1, 0.01 eV at 0, 0.01 eV at −1, 0.01 eV at −2 and 0.01 eV at −3.", "A shallow level's depth isn't the hybrid's own, since the model takes the mass and permittivity that the study in r²SCAN used."], "on DD-RSH-CAM": ["Our DFT code then relaxed the perfect cell and five of the defect's structures in DD-RSH-CAM, on the same lattice but without dispersion forces. The perfect cell's atoms moved by up to 0.02 Å, which gained 0.13 eV, and the defect's structures were given the same moves beforehand. The valence-band top and the gap of 1.32 eV are DD-RSH-CAM's by our DFT code for the crystal's own cell, whose atoms were relaxed likewise, but on a k-mesh and with its symmetry kept. That narrowed the gap by 0.13 eV. DD-RSH-CAM's share of exact exchange falls from 100% at short range to 8% at long range, which is the inverse of the crystal's electronic permittivity, and is half way between at 0.3 Å. Where a band edge is made of d levels whose shell isn't full, DD-RSH-CAM's gap can be far too wide: by 1 to 3 eV in the monoxides from MnO to NiO (Liu et al., 2020, J. Phys.: Condens. Matter 32, 015502). In our tests it is 0.7 eV too wide in TiO₂, whose shell is empty, and in LiCoO₂, whose cobalt has no moment, it is 6.5 eV where HSE06 gives 4.2.", "At each structure's end our DFT code searched for a lower electronic state, with the net spin free. The atoms were held in that search, so it can miss a state that is lower only once they have moved. For the states that count it found none more than 0.03 eV lower.", "With r²SCAN+rVV10, VASP also relaxed the states that are stable or nearly so in a larger supercell, of 96 atoms whose images lie 12.7 Å apart, and corrected them likewise. That changed their energies by +0.15 eV at +1, +0.12 eV at 0, +0.10 eV at −1, +0.14 eV at −2 and +0.16 eV at −3. In that cell they and the perfect crystal were last relaxed with four k-points in place of one, which by itself changed their energies by up to 0.18 eV. But at +1 the run with four can't be used, as it didn't finish, moved the far atoms too or brought one of the defect's levels into a band. So the energy there is less sure, and takes that change from the nearest charge that has its own. DD-RSH-CAM wasn't run in that cell, and its energies at those charges are given the same changes. Any other charge takes the change of the nearest one that was repeated.", "As the Fermi level rises through the gap, the defect's charge goes from 0 to −1, then −2. (0/−1) lies 0.09 eV above the valence-band top and 1.23 eV below the conduction-band bottom. (−1/−2) lies 1.18 eV above the valence-band top and 0.14 eV below the conduction-band bottom. No positive state was found to be stable in the gap (though the crossing (+1/0) lies only 0.29 eV inside the valence band).", "Counting from the valence-band top, the study from r²SCAN+rVV10's energies, in HSE06's gap of 1.4 eV, has (0/−1) at 0.24 eV; (−1/−2) at 1.24 eV. That puts (0/−1) 1.19 eV and (−1/−2) 0.19 eV below HSE06's conduction-band bottom.", "At a charge of 0, with one unpaired electron and 60% of the atoms' spin on three Mo, it has 6 S at 2.41 to 2.48 Å, where Mo had 6 S at 2.39 Å. At a charge of −1, it has 6 S at 2.41 to 2.47 Å, where Mo had 6 S at 2.39 Å. At a charge of −2, with one unpaired electron, it has 6 S at 2.45 to 2.51 Å, where Mo had 6 S at 2.39 Å.", "The defect's own relaxation in DD-RSH-CAM gained 0.01 eV at +1, 0.01 eV at 0, 0.01 eV at −1, 0.00 eV at −2 and 0.00 eV at −3."]}, "run_times": ["HSE06 single point, with a search for lower states, in our DFT code (48 atoms): 139 s on 8 vCPUs (AMD EPYC).", "HSE06 relaxation, with a search for lower states, in our DFT code, 6 runs (48 atoms): 68 to 661 s each on 8 vCPUs (AMD EPYC, Intel Xeon).", "HSE06 band edges of the host in our DFT code (3 atoms): 7 s on 16 vCPUs (AMD EPYC).", "HSE06 relaxation of the host's own cell in our DFT code (3 atoms): 12 s on 8 vCPUs (AMD EPYC).", "HSE06 band edges of the host in our DFT code (3 atoms): 26 s on 8 vCPUs (Intel Xeon).", "DD-RSH-CAM single point, with a search for lower states, in our DFT code (48 atoms): 165 s on 8 vCPUs (AMD EPYC).", "DD-RSH-CAM relaxation, with a search for lower states, in our DFT code, 6 runs (48 atoms): 103 to 868 s each on 8 vCPUs (AMD EPYC, Intel Xeon).", "DD-RSH-CAM band edges of the host in our DFT code (3 atoms): 7 s on 16 vCPUs (AMD EPYC).", "DD-RSH-CAM relaxation of the host's own cell in our DFT code (3 atoms): 15 s on 8 vCPUs (Intel Xeon).", "DD-RSH-CAM band edges of the host in our DFT code (3 atoms): 17 s on 8 vCPUs (Intel Xeon).", "HSE06 single point of a reference in our DFT code, 2 runs (1 to 2 atoms): 11 to 28 s each on 8 vCPUs (AMD EPYC).", "r²SCAN+rVV10 single point, with a search for lower states, in our DFT code, 4 runs (48 atoms): 59 to 272 s each on 8 vCPUs (AMD EPYC, Intel Xeon).", "r²SCAN+rVV10 single point of a reference in our DFT code, 2 runs (1 to 2 atoms): 4 to 7 s each on 8 vCPUs (AMD EPYC, Intel Xeon).", "G₀W₀ of the host in our DFT code (3 atoms): 116 s on 16 vCPUs (Intel Xeon).", "G₀W₀ of a doped supercell in our DFT code (48 atoms): 210 s on 16 vCPUs (Intel Xeon)."]}